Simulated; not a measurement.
{"formula": "KNiAl2(PO4)3·2H2O", "space_group": "C2/c", "property": "orbital make-up of the electronic states", "method": {"name": "r²SCAN+U (U = 2.4 eV on Ni), with Löwdin's projections of the states", "program": "our DFT code", "known_error": "In our tests on eleven compounds of Cr to Ni, VASP's U, which acts on other orbitals than our DFT code's, gave the d states 1 to 9 points more of the valence edge, in one made the lowest empty state another band's, and moved the d states' centre up by up to 0.4 eV and the anion's p down by up to 0.6 in the five where those were compared, while another choice of orbitals often changes a share by 10 to 60% of itself."}, "notes": ["Our DFT code projects the states on free atoms' orbitals, made orthogonal by Löwdin's method, and our own script averages over energy, so counts and shares are approximate.", "A shell's centre is the mean energy of the middle 80% of its filled states, over all its element's atoms, and its marks are the means around their 10% and 90% points. Its count includes its share of the bonds, so a formally empty shell has one too.", "What a shell has below the lowest energy that is counted, as in the 2s bands of N, O and F, is left out, so its count can be short.", "Energies are from the valence-band top, and states are counted down to −12 eV, or −17 for K 3p. A shell may have gaps between its marks, so its centre is a mean and needn't be a level. Weight in a distant band can pull a mark far out, and the centre too.", "The U lowers the filled states of the shell that it acts on and raises the empty ones, so these figures depend on its size.", "The shares of the highest filled and the lowest empty state are means over any states that are degenerate with them. Those within 0.3 eV can differ, since a flatter band nearby can outweigh that state.", "The rest of the states lies in shells that aren't named, such as most elements' outer s, or in no orbital, as between the atoms. Most metals' empty p shells aren't projected on, so their neighbours' counts and shares take in part of that weight.", "The remaining notes are on the crystal's structure and ground state.", "In our tests on oxides of divalent Mn or Ni, the gap in r²SCAN with a U was mostly too narrow, by up to 1.8 eV.", "r²SCAN+U can choose the wrong magnetic order, or give one to a crystal that really has none."], "caution": "The crystal's structure or ground state is in some doubt; see the notes after the results.", "values": {"filled_shells": {"K 3p": {"electrons_per_atom": 6.0, "centre_eV": -11.31, "lower_mark_eV": -11.4, "upper_mark_eV": -11.3}, "Ni 3d": {"electrons_per_atom": 8.2, "centre_eV": -2.0, "lower_mark_eV": -4.7, "upper_mark_eV": -0.3}, "Al 3p": {"electrons_per_atom": 0.7, "centre_eV": -5.39, "lower_mark_eV": -8.4, "upper_mark_eV": -2.4}, "H 1s": {"electrons_per_atom": 0.4, "centre_eV": -7.09, "lower_mark_eV": -7.8, "upper_mark_eV": -4.1}, "P 3p": {"electrons_per_atom": 1.1, "centre_eV": -5.4, "lower_mark_eV": -7.0, "upper_mark_eV": -2.8}, "O 2p": {"electrons_per_atom": 5.1, "centre_eV": -3.23, "lower_mark_eV": -7.1, "upper_mark_eV": -0.7}}, "shares_within_0.3_eV_of_the_valence_band_top_percent": {"O 2p": 78, "Ni 3d": 20, "the rest": 2}, "shares_within_0.3_eV_of_the_conduction_band_bottom_percent": {"Ni 3d": 86, "O 2p": 8, "P 3p": 1, "the rest": 4}, "shares_of_the_highest_filled_state_percent": {"O 2p": 83, "Ni 3d": 15, "the rest": 2}, "shares_of_the_lowest_empty_state_percent": {"Ni 3d": 85, "O 2p": 8, "P 3p": 2, "the rest": 5}, "other_spins_edge_below_the_valence_band_top_eV": 0.08, "other_spins_edge_above_the_conduction_band_bottom_eV": 0.84, "top_and_bottom_have_opposite_spins": true}, "structure": {"cell": {"a": 13.067, "b": 10.074, "c": 8.709, "beta": 107.88}, "sites": [["K", "4e", 0, 0.1361, 0.25], ["Ni", "4e", 0, 0.7777, 0.25], ["Al", "8f", 0.1712, 0.4234, 0.5724], ["H", "8f", 0.1461, 0.2773, 0.0471], ["H", "8f", 0.1498, 0.127, 0.9985], ["P", "4e", 0, 0.5027, 0.25], ["P", "8f", 0.2086, 0.1247, 0.6751], ["O", "8f", 0.0621, 0.4121, 0.3876], ["O", "8f", 0.0727, 0.3996, 0.6946], ["O", "8f", 0.0963, 0.0957, 0.6822], ["O", "8f", 0.1026, 0.2038, 0.9878], ["O", "8f", 0.2052, 0.4171, 0.1655], ["O", "8f", 0.2257, 0.0462, 0.5332], ["O", "8f", 0.2323, 0.2723, 0.6574]], "relaxed_in": "r²SCAN+U (U = 2.4 eV on Ni)", "starting_structure": "a calculated one from the Materials Project"}, "ground_state": {"method": "r²SCAN+U", "program": "our DFT code", "energy_above_hull_meV_per_atom": 0, "magnetic_order": "ferromagnetic", "kind_of_order_is_decided_in_this_method": false}, "notes_on_the_results": {"notes": ["The highest energy at which K 3p holds most of the states is −11.26 eV, and the next band begins 1.60 eV above that.", "The remaining notes are on the crystal's structure and ground state.", "The magnetic order is undecided, since the lowest states are too close to rank with confidence."]}, "run_times": {"this_property": ["Our DFT code, r²SCAN+U single point with density of states (50 atoms, 48 k-points, 7×7×7 k-mesh for the density of states, spin-polarised): 5.0 min on 16 vCPUs (AMD EPYC)."]}}